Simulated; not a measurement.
{"formula": "BaAl3Ge", "space_group": "I4mm", "property": "relaxed structure and formation energy", "method": {"name": "r²SCAN", "program": "dft", "known_error": "On alloys and other crystals with few anions or none in our tests, it missed measured formation enthalpies by 0.05 eV per atom and volumes by 1.5% on average. Its competing phases and elements may have used any of our builds. Put on one zero, their energies agreed within 0.13 meV per atom in nine of ten, but about one magnetic run in fifty ended in another state."}, "notes": ["A learned potential took the relaxation's first steps, and DFT finished it. No distortion of lower symmetry was looked for, except any that an order of spins or orbitals brings, so the crystal may be unstable against one.", "The hull is built from a list of measured and predicted phases of these elements, in the same method. Most of those were relaxed by a learned potential and then loosely by DFT, which in a few left the potential's cell as it was.", "The states at the Fermi level are averaged over about 0.1 eV.", "A label such as Al1 counts that element's sites, in the structure's order.", "The formation energy is relative to bcc Ba, fcc Al and diamond Ge.", "Our list of phases has no other structure of this formula, so none was compared."], "values": {"formation_energy_eV_per_atom": -0.325, "energy_above_hull_meV_per_atom": 62, "cohesive_energy_eV_per_atom": 3.66, "band_gap_eV": 0.0, "states_at_fermi_level_per_eV_per_atom": 0.42, "unenhanced_sommerfeld_coefficient_mJ_per_K2_per_mol_of_atoms": 0.99, "density_g_per_cm3": 4.19, "volume_Å3_per_atom": 23.05, "magnetic_order": "none", "dimensions_of_bonding": 3, "is_polar": true, "nearest_neighbours_Å": {"Al–Al": 2.67, "Al–Ge": 2.69, "Ba–Ge": 3.5}, "neighbours": {"Ba": "4 Ge at 3.50 Å and 12 Al (8 at 3.54 and 4 at 3.59 Å) [1 more Ge at 4.17 Å]", "Al1": "4 Al at 2.67 Å, 1 Ge at 2.69 Å and 4 Ba at 3.54 Å", "Al2": "6 Al (2 at 2.67 and 4 at 3.25 Å), 2 Ge at 2.70 Å and 4 Ba (2 at 3.54 and 2 at 3.59 Å)", "Ge": "5 Al (1 at 2.69 and 4 at 2.70 Å) and 4 Ba at 3.50 Å [1 more Ba at 4.17 Å]"}, "lowest_mixture_of_other_formulas": [{"formula": "BaAl4", "space_group": "I4/mmm", "share_of_atoms": 0.5, "formation_energy_eV_per_atom": -0.28, "structure_is_from": "the Materials Project"}, {"formula": "BaAl2Ge2", "space_group": "Pnma", "share_of_atoms": 0.5, "formation_energy_eV_per_atom": -0.495, "structure_is_from": "the Materials Project"}], "energy_above_that_mixture_meV_per_atom": 62}, "structure": {"cell": {"a": 4.597, "c": 10.909}, "sites": [["Ba", "2a", 0, 0, 0], ["Al", "2a", 0, 0, 0.3719], ["Al", "4b", 0, 0.5, 0.2472], ["Ge", "2a", 0, 0, 0.6182]], "relaxed_in": "r²SCAN", "before_relaxation": {"source": "a calculated one from the Alexandria database", "space_group": "I4mm", "cell": {"a": 4.582, "c": 11.12}, "sites": [["Ba", "2a", 0, 0, 0], ["Al", "2a", 0, 0, 0.3739], ["Al", "4b", 0, 0.5, 0.2487], ["Ge", "2a", 0, 0, 0.6179]]}}, "notes_on_the_results": {"notes": ["No moments survive from a start with parallel spins."]}, "run_times": {"relaxation_and_ground_state": ["The learned potential PET-MAD, first guess at the structure, which DFT may not use (5 atoms): 12 s on 4 vCPUs (AMD EPYC).", "r²SCAN single point, 4 runs (5 atoms): from 7 s (288 k-points, light settings) to 12 s (288 k-points, spin-polarised, light settings) on 4 vCPUs (AMD EPYC), summing to 39 s.", "r²SCAN relaxation (5 atoms, 400 k-points, 4 steps): 12 s on 4 vCPUs (AMD EPYC).", "r²SCAN relaxation (5 atoms, 864 k-points, 6 steps): 9 s on 16 vCPUs (AMD EPYC).", "r²SCAN single point with band energies (5 atoms, 400 k-points, bands at 172 k-points): 20 s on 4 vCPUs (AMD EPYC).", "Together these used 7.9 vCPU-minutes."]}}